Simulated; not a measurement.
{"formula": "SrMgNiH4", "space_group": "P2_13", "property": "point defect", "of": {"defect": "H vacancy", "site": ["H", "4a", 0.9279, 0.9279, 0.9279]}, "method": {"name": "HSE06 supercell at one k-point, with the atoms held where r²SCAN left them after a search in PBEsol, and corrected for its size", "program": "VASP 6.6.1, with our DFT code for the band gap and the permittivities, and pydefect 0.10.1 for the correction"}, "notes": ["In such a compound of Ni, HSE06's gap may be too wide as well as too narrow, and the levels' depths err with it.", "The remaining notes are on the crystal's structure and ground state.", "The gap in r²SCAN is typically 20 to 30% too narrow, by our tests."], "caution": "Some of these results are doubtful; see the notes after them.", "structure": {"cell": {"a": 6.873}, "sites": [["Sr", "4a", 0.337, 0.337, 0.337], ["Mg", "4a", 0.652, 0.652, 0.652], ["Ni", "4a", 0.0612, 0.0612, 0.0612], ["H", "4a", 0.9279, 0.9279, 0.9279], ["H", "12b", 0.0398, 0.5816, 0.2337]], "relaxed_in": "r²SCAN", "starting_structure": "a measured one, of the deuterated compound, from the Crystallography Open Database"}, "values": {"host_band_gap_eV": 2.8, "stable_charges": [1, 0, -1], "further_charges_may_be_stable": true, "transition_levels": [{"charges": "+1/0", "above_valence_band_eV": 1.27, "below_conduction_band_eV": 1.52}, {"charges": "0/-1", "above_valence_band_eV": 2.09, "below_conduction_band_eV": 0.71}]}, "ground_state": {"method": "r²SCAN", "program": "our DFT code", "energy_above_hull_meV_per_atom": 0, "magnetic_order": "none"}, "notes_on_the_results": {"notes": ["Charges from +3 to −1 were calculated, in a supercell of 56 atoms whose images lie 9.7 Å apart. There, at one mean-value k-point, away from Γ, VASP relaxed nine defect structures with PBEsol, and then, with r²SCAN, the best at each charge that the defect held. A relaxation stops, often at its first step in the second functional, once it is predicted to gain under 4 meV more in the first or 8 meV in the second, and that gain is counted. One that runs out of steps may have up to 50 meV left. The size correction (after Kumagai and Oba) uses a static permittivity of 17.4. Of two sites it is on the one that is lowest at a charge of +1, by 0.26 eV in PBEsol. Its other charges were started only there, and on another site its levels may differ.", "VASP then ran HSE06 on three of the defect's structures and on the perfect cell, with the atoms held. Those are the states that were stable in r²SCAN or might become so, and the hybrid hasn't tested any other charge. The valence-band top is the perfect cell's highest level, moved by r²SCAN's step from its k-point to the true top, and the gap of 2.8 eV is HSE06's by our DFT code.", "As the Fermi level rises through the gap, the defect's charge seems to go from +1 to 0, then −1. (+1/0) lies 1.27 eV above the valence-band top and 1.52 eV below the conduction-band bottom. (0/−1) lies 2.09 eV above the valence-band top and 0.71 eV below the conduction-band bottom.", "Counting from the valence-band top, the study from r²SCAN's energies, in the same gap, has (+1/0) at 1.25 eV; (0/−1) at 2.06 eV.", "At a charge of +1, its nearest Ni (at first 1.59 Å away) moves about 0.25 Å outwards. At a charge of 0, with one unpaired electron and 70% of the atoms' spin on four Sr and three Ni, its nearest Ni (at first 1.59 Å away) moves about 0.1 Å outwards. At a charge of −1, its nearest Ni (at first 1.59 Å away) moves by under 0.05 Å on average.", "The study in r²SCAN has these doubts, which the hybrid hasn't tested. A separate search, for the crystal's doping limits, found this defect lower, with a formation energy at the valence-band top of 2.27 eV at a charge of −1, though perhaps on another site. So a stable charge or a level may be missing or wrong here."], "on_the_method": {"known_error": "This sort of defect wasn't checked systematically, but donors' levels deeper than 0.1 eV were 0.3 eV from measured ones on average, and anion vacancies' 0.5 eV."}}, "run_times": {"this_property": ["Our DFT code, r²SCAN single point (28 atoms, 32 k-points): 11 s on 4 vCPUs (Intel Xeon).", "Our DFT code, HSE06 single point with band energies (28 atoms, 32 k-points, bands at 1 k-point): 54 s on 16 vCPUs (Intel Xeon).", "Our DFT code, r²SCAN single point with band energies (28 atoms, 54 k-points, bands at 4 k-points): 11 s on 4 vCPUs (Intel Xeon).", "Our DFT code, r²SCAN DFPT Γ-point phonons, permittivity and Born charges with their ground state (28 atoms, 54 k-points, further k-points of its own for the field's response): 38 s on 16 vCPUs (AMD EPYC).", "pydefect, finite-size charge corrections, 10 runs: 2 to 3 s each on 4 vCPUs (AMD EPYC), summing to 23 s.", "Its runs, timed or not, include those on the perfect crystal, and the semilocal search for the defect's structures."]}}